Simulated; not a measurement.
{"formula": "VO(HPO4)·4H2O", "space_group": "P-1", "property": "a calculation that gave no result", "of": {"calculation": "magnetocrystalline anisotropy", "settings": {"functional": "r2SCAN", "self-consistent": false}}, "method": {"name": "magnetocrystalline anisotropy, for the crystal as relaxed in r²SCAN+U+rVV10 (U = 1 eV on V)", "program": "dft"}, "notes": ["The remaining notes are on the crystal's structure and ground state.", "r²SCAN+U+rVV10 can choose the wrong magnetic order, or give one to a crystal that really has none.", "A U can give moments to a compound with one d electron that really has none, as it does the metal SrVO₃, and VO₂, whose ions really pair."], "caution": "The crystal's structure or ground state is in some doubt; see the notes after the results.", "structure": {"cell": {"a": 6.357, "b": 8.758, "c": 13.158, "alpha": 91.15, "beta": 104.78, "gamma": 108.6}, "sites": [["V", "2i", 0.0627, 0.3788, 0.3085], ["V", "2i", 0.3439, 0.0053, 0.1979], ["H", "2i", 0.0193, 0.1374, 0.6257], ["H", "2i", 0.0234, 0.7383, 0.1019], ["H", "2i", 0.1186, 0.8809, 0.5506], ["H", "2i", 0.178, 0.489, 0.539], ["H", "2i", 0.1356, -0.0239, 0.9586], ["H", "2i", 0.2399, 0.2785, 0.0573], ["H", "2i", 0.1877, 0.6764, 0.2635], ["H", "2i", 0.2547, 0.4395, 1.0047], ["H", "2i", 0.2873, 0.8587, 0.4885], ["H", "2i", 0.2932, 0.363, 0.5146], ["H", "2i", 0.2623, 0.7205, 0.1029], ["H", "2i", 0.2508, 0.6598, 0.9377], ["H", "2i", 0.3259, 0.6818, 0.3847], ["H", "2i", 0.3164, 0.3588, 0.7543], ["H", "2i", 0.394, 0.0648, -0.007], ["H", "2i", 0.3485, 0.1094, 0.5048], ["H", "2i", 0.4393, 0.2527, 0.4393], ["H", "2i", 0.4947, 0.6653, 0.0123], ["P", "2i", 0.1311, 1.0007, 0.7558], ["P", "2i", 0.4499, 0.6166, 0.7328], ["O", "2i", -0.021, 0.3649, 0.1821], ["O", "2i", 0.0346, 0.8568, 0.6696], ["O", "2i", 0.0228, 0.0127, 0.1696], ["O", "2i", 0.1427, 0.157, 0.6951], ["O", "2i", 0.1712, 0.91, 0.4873], ["O", "2i", 0.1787, 0.4132, 0.4834], ["O", "2i", 0.2242, 0.322, 0.9892], ["O", "2i", 0.1806, 0.6262, 0.3295], ["O", "2i", 0.2201, 0.6087, 0.6559], ["O", "2i", 0.1836, 0.7611, 0.1493], ["O", "2i", 0.2706, -0.0003, 0.0203], ["O", "2i", 0.374, 0.0274, 0.8244], ["O", "2i", 0.331, 0.6439, 0.0087], ["O", "2i", 0.3866, 0.3803, 0.335], ["O", "2i", 0.4014, 0.0032, 0.3227], ["O", "2i", 0.4164, 0.4631, 0.7958], ["O", "2i", 0.4582, 0.2207, 0.5111], ["O", "2i", 0.4548, 0.2413, 0.181]], "relaxed_in": "r²SCAN+U+rVV10 (U = 1 eV on V)", "starting_structure": "a measured one from the Crystallography Open Database"}, "ground_state": {"method": "r²SCAN+U+rVV10", "program": "dft", "energy_above_hull_meV_per_atom": 3, "magnetic_order": "ferromagnetic", "kind_of_order_is_decided_in_this_method": false}, "notes_on_the_results": {"notes": ["The anisotropy is not settled, since second variation couldn't be solved, and self-consistent runs alone aren't made for an order of so low a symmetry. The finest k-mesh has 18 points, with a smearing of 0.05 eV.", "The remaining notes are on the crystal's structure and ground state.", "The magnetic order is undecided, since the lowest states are too close to rank with confidence."]}, "run_times": {"this_calculation": ["r²SCAN single point with force-theorem magnetic anisotropy, stopped by an error (80 atoms, 18 k-points, spin-polarised): 2.5 min on 16 vCPUs (AMD EPYC).", "r²SCAN single point (80 atoms, 18 k-points, spin-polarised): 47 s on 16 vCPUs (AMD EPYC).", "pymatgen, Ewald sums of magnetic dipoles: 2 s on 4 vCPUs (AMD EPYC).", "Together these used 53 vCPU-minutes."]}}